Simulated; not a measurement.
{"property": "core-level binding energies and their shifts (XPS)", "surface": "β-Si₃N₄(10-10) with 4.5 NH₂ and 4.5 NH per nm²", "species": "GaMe3 (trimethylgallium), adsorbed whole. Its Ga is bonded to 1 N of the surface.", "structure_from": "r²SCAN+rVV10 in our DFT code relaxed it, after a search with a learned potential. It's the lowest structure found in which the adsorbate stays whole, and its reactions, which may lead lower, weren't searched for. In that functional it lies at -1.21 eV from the clean slab and the free adsorbate.", "series": ["Core levels after adsorption of the compounds MMe3 on β-Si₃N₄(10-10) with 4.5 NH₂ and 4.5 NH per nm², changing the central atom M", "Core levels after adsorption of GaMe3 on NHx-ended silicon nitride, changing its form and face"], "slab": "The slab was cut from the bulk crystal, with six planes of Si. Its lowest layers are held at the bulk's places, and their cut bonds are capped with H. Its top was annealed with the learned potential PET-MAD-S 1.6, and r²SCAN+rVV10 then chose among several forms. Here its cell has 36 Si, 54 N, 39 H, Ga and 3 C in all, on 1.32 nm², which makes 0.76 of the added species per nm².", "definition": "A binding energy is the energy that takes one electron out of that atom's core shell, with the other electrons relaxed and the nuclei held, as in the main line of an X-ray photoelectron spectrum (XPS). It counts from the clean face's vacuum level, with the substrate's own lines held where they are on the clean face, as spectra are aligned in practice. A measured spectrum counts from the sample's Fermi level, and so lies several eV lower, so it's the distances between the lines here, the substrate's included, that compare with one. A shift is this line less the other, so that a positive one is a higher binding energy. Its initial-state part is the change in the depth of the shell's Kohn–Sham level without a hole, and its final-state part is the rest, which is negative where the hole is better screened. Satellites, multiplets and vibrations are left out.", "method": "Plane-wave PAW DFT in VASP 6.6.1, in r²SCAN, HSE06 and PBEsol, all on that one structure, with a cutoff of 450 eV, real-space projectors, Gaussian smearing of 0.05 eV, the Γ point, and the Coulomb kernel cut off across the vacuum. The PAW files are Si_GW, N_GW, H, Ga_d and C. Each energy is the difference of two self-consistent total energies, with and without the hole (ΔSCF). The hole is spherical and has no spin, and the rest of the core is frozen. The runs have no spin. The electron leaves the slab. Our own classical correction turns the thin slab, with a hole in every cell, into a thick solid with one hole. It treats the hole as a charge in a layered dielectric (after Komsa and Pasquarello, Phys. Rev. Lett. 110, 095505, 2013), whose permittivity is the slab's own answer to a field in r²SCAN. With a hole the bands' fillings are held, with few or no empty bands, so VASP's warnings of too few bands and of their order are expected. The energy is minimised until a step gains under 3 meV, or for at most 16 steps (twice, if those still gain over 30), in PBEsol from the ground state's orbitals, and then in each other functional from the last one's. That aims at the state which grows out of the ground state, though where the hole pulls an empty level down, electrons can drift into it. Charges are Bader's, from critic2, and count the hole's own. They're only a rough guide to a shift, since a hole makes its atom's basin swell, and the border between two atoms of one element moves easily. So a species' gain of Bader electrons overstates what the hole draws from the slab, most of all where its atom is bonded to the surface. A bond here is a distance within about 0.4 Å of the sum of two covalent radii.", "scale": "The calculation gives only differences, so each functional is made to match one measured line of each element, which no shift depends on: Ga 2p3/2 at 1116.4 eV from the Fermi level in gallium (as given by the X-Ray Data Booklet), with HSE06 made to match r²SCAN on GaMe3 gas instead; C 1s at 290.84 eV in CH4 gas (as given by Wang and Chong, 2025); N 1s at 405.52 eV in NH3 gas (as given by Jana and Herbert, 2023); Si 2p3/2 at 107.1 eV in SiH4 gas (our estimate from the 107.3 eV that Ozaki et al., 2016 give for Si 2p, which we take for the doublet's centre). ", "known_errors": "Our lab check was on OH, water and small molecules on oxides, half of them on TiO₂. r²SCAN missed 14 measured shifts between two lines of one element in one sample by 0.30 eV on average, or 11% of their mean size (HSE06 by 0.31 eV and PBEsol by 0.29 eV), and by 1.1 at most, and had the right sign in 14 of the 14 of 0.2 eV or more. It missed 4 distances between lines of unlike elements by 0.34 eV on average, or 0.16% (HSE06 by 0.26 eV and PBEsol by 0.53 eV), and by 0.5 at most. That met our own marks. It had no case like this one, with such a species on this sort of substrate, so these values' errors may be larger. The scale of Ga is set in a metallic crystal, and carries over to other materials less well. On such scales r²SCAN's binding energies of gases were off from measurements by -0.1 to +0.1 eV for Sn, -1.2 to -0.3 eV for Ti, -1.1 to -0.3 eV for Cr, +0.3 to +0.4 eV for Fe and +0.2 to +0.9 eV for Co (at most 0.3%), and no other element was tested. A distance between such a line and another element's has that error too, and shifts between like compounds should be surer. On the molecules by which we chose the PAW files, r²SCAN's shifts differed on average from those of all-electron PySCF, whose whole core relaxes, by 0.04 eV for Ga (2%; 4 molecules; 0.29 eV in the final-state part alone), 0.05 eV for C (1%; 10 molecules; 0.03 eV in the final-state part alone), 0.04 eV for N (1%; 8 molecules; 0.02 eV in the final-state part alone) and 0.18 eV for Si (7%; 6 molecules; 0.11 eV in the final-state part alone). In tests on a few insulators and semiconductors, a line moved by 0.03 eV on average and 0.16 at most with the holes twice as far apart, at the same coverage (21 holes, in PBEsol); by 0.03 eV on average and 0.10 at most with a thicker slab (9 holes, in PBEsol); by 0.01 eV on average and 0.08 at most with a finer k-mesh (15 holes, in PBEsol); by 0.03 eV on average and 0.13 at most with a cutoff of 600 eV and exact projectors (9 holes, in r²SCAN). Between our thin slabs of one compound, the distance of the substrate's own lines from each other varies by up to about 0.4 eV (0.7 in SrTiO₃). No shift of a surface species from a free molecule was checked against measurements, and such a one also has the error of the face's vacuum level. The lines are for this coverage, and include the field of the species in the other cells. In three PBEsol tests outside metals, a quarter of the coverage moved a line by 0.14 to 0.37 eV, or 14 to 27% of the species' change to the vacuum level. A line also depends on its structure: bonds 0.02 Å shorter moved one molecule's Hf 4f by 0.22 eV.", "substrate": {"about": "Its own lines are of a hole on one atom near the clean slab's middle, which is only 4 Å under its outermost atoms, moved by their initial-state shifts to the mean of that element's atoms there.", "binding_energy_eV": {"Si 2p3/2": {"r²SCAN": 105.57, "HSE06": 105.59, "PBEsol": 105.45}, "N 1s": {"r²SCAN": 401.35, "HSE06": 401.4, "PBEsol": 401.47}}, "electronic_permittivity_in_the_slab's_middle_in_r²SCAN": 3.7, "change_of_the_vacuum_level_from_the_clean_face's_in_r²SCAN_eV": 0.54}, "lines": [{"line": "Ga 2p3/2", "atom": "Ga1", "which_is": "Ga in GaMe3, bonded to 3 C, and to N of the surface", "atoms_like_it_with_itself": 1, "bond_lengths_ang": {"C": [1.99, 2.0, 2.01], "surface N": [2.13]}, "height_over_the_clean_face's_outermost_heavy_atom_ang": 1.4, "binding_energy_eV": {"r²SCAN": 1120.42, "HSE06": 1120.41, "PBEsol": 1120.3}, "shifts": [{"from": "free GaMe3's Ga bonded to 3 C", "eV": {"r²SCAN": -2.74, "HSE06": -2.75, "PBEsol": -2.77}, "initial-state_part_in_r²SCAN_eV": -1.54, "final-state_part_in_r²SCAN_eV": -1.2}], "in_r²SCAN": {"bader_charge_without_and_with_the_hole_e": [1.32, 1.59], "species'_gain_of_bader_electrons_with_the_hole": 0.17, "correction_for_the_hole's_images_already_included_eV": 2.55}}, {"line": "C 1s", "atom": "C2", "which_is": "C in GaMe3, bonded to 3 H and Ga", "atoms_like_it_with_itself": 1, "bond_lengths_ang": {"H": [1.09, 1.09, 1.09], "Ga": [1.99]}, "height_over_the_clean_face's_outermost_heavy_atom_ang": 3.0, "binding_energy_eV": {"r²SCAN": 287.56, "HSE06": 287.56, "PBEsol": 287.63}, "shifts": [{"from": "free GaMe3's C bonded to 3 H and Ga", "eV": {"r²SCAN": -2.02, "HSE06": -2.03, "PBEsol": -2.04}, "initial-state_part_in_r²SCAN_eV": -1.16, "final-state_part_in_r²SCAN_eV": -0.86}], "in_r²SCAN": {"bader_charge_without_and_with_the_hole_e": [-0.4, -1.22], "species'_gain_of_bader_electrons_with_the_hole": 0.09, "correction_for_the_hole's_images_already_included_eV": 2.76}}, {"line": "C 1s", "atom": "C3", "which_is": "C in GaMe3, bonded to 3 H and Ga", "atoms_like_it_with_itself": 2, "bond_lengths_ang": {"H": [1.09, 1.1, 1.1], "Ga": [2.0]}, "height_over_the_clean_face's_outermost_heavy_atom_ang": 1.0, "binding_energy_eV": {"r²SCAN": 287.65, "HSE06": 287.66, "PBEsol": 287.71}, "shifts": [{"from": "free GaMe3's C bonded to 3 H and Ga", "eV": {"r²SCAN": -1.93, "HSE06": -1.94, "PBEsol": -1.96}, "initial-state_part_in_r²SCAN_eV": -0.79, "final-state_part_in_r²SCAN_eV": -1.14}], "in_r²SCAN": {"bader_charge_without_and_with_the_hole_e": [-0.36, -1.2], "species'_gain_of_bader_electrons_with_the_hole": 0.1, "correction_for_the_hole's_images_already_included_eV": 2.48}}, {"line": "N 1s", "atom": "N4", "which_is": "surface N bonded to 2 H and Si, and to Ga of the species", "atoms_like_it_with_itself": 1, "bond_lengths_ang": {"H": [1.02, 1.02], "Si": [1.77], "species Ga": [2.13]}, "hydrogen_bonds": ["donated to N, 2.00 Å from the H", "donated to N, 1.98 Å from the H"], "height_over_the_clean_face's_outermost_heavy_atom_ang": 0.1, "binding_energy_eV": {"r²SCAN": 402.56, "HSE06": 402.62, "PBEsol": 402.57}, "shifts": [{"from": "the substrate's own line", "eV": {"r²SCAN": 1.22, "HSE06": 1.22, "PBEsol": 1.1}, "initial-state_part_in_r²SCAN_eV": 0.7, "final-state_part_in_r²SCAN_eV": 0.52}], "in_r²SCAN": {"bader_charge_without_and_with_the_hole_e": [-1.68, -1.5], "correction_for_the_hole's_images_already_included_eV": 2.35}}], "agreement_of_the_functionals": {"shifts_whose_sign_they_agree_on": 4, "shifts_whose_sign_they_disagree_on": 0, "their_mean_span": "0.05 eV, or 3% of the shifts' mean size"}, "clean_face's_top_atoms'_binding_energies_in_r²SCAN_eV": ["N bonded to 2 H and Si, 0.0 Å deep: 402.44", "N bonded to H and 2 Si, 2.2 Å deep: 401.51", "N bonded to 3 Si, 2.4 Å deep: 401.51"], "structure": {"about": "In Å, with z along the outward normal. The atoms with lines are numbered, and the rest of the species and the slab's nearest atoms follow.", "cell_ang": [[11.558, 0.0, 0.0], [-1.572, 11.451, 0.0], [0.0, 0.0, 23.0]], "atoms": ["Ga1 0.00 0.00 0.00", "C2 -0.72 -0.75 1.69", "C3 1.93 -0.42 -0.34", "N4 -1.14 -1.24 -1.30", "H -0.27 -0.26 2.56", "H -0.51 -1.82 1.78", "H -1.80 -0.62 1.77", "C -0.54 1.91 -0.33", "H -1.12 2.07 -1.24", "H 0.35 2.54 -0.40", "H -1.12 2.27 0.52", "H 2.34 -0.99 0.50", "H 2.12 -0.99 -1.25", "H 2.52 0.50 -0.41", "H -2.10 -1.08 -0.97", "H -0.80 -2.16 -1.01", "Si -1.13 -1.19 -3.06", "H 2.38 0.31 -2.65", "H 0.33 2.11 -2.71", "H -2.81 0.94 -0.79", "H 1.34 -2.94 -0.70", "H -1.72 3.89 -2.78", "N 0.10 2.46 -3.62", "N 0.72 -3.37 -1.38", "N 0.50 -1.56 -3.52", "N -3.42 0.37 -1.36", "N -1.70 0.36 -3.52", "N 2.28 0.56 -3.63", "H 4.57 -1.60 -2.65", "N -2.20 -2.38 -3.73", "Si 1.02 -3.15 -3.07", "Si -3.34 0.68 -3.05", "H 2.21 -5.69 -1.02", "H 6.64 -8.93 -0.95", "H 4.51 -6.90 -0.93", "N 4.47 -1.36 -3.62", "N 2.67 -3.46 -3.50", "N -2.09 4.36 -3.60"]}, "run_times": ["the ground state of a slab in VASP, in PBEsol and then r²SCAN and then HSE06, with its answer to a field (133 atoms): 919 s on 16 vCPUs (AMD EPYC).", "a core hole of a slab in VASP, in PBEsol and then r²SCAN and then HSE06, 4 runs (133 atoms): 307 to 620 s each on 16 vCPUs (AMD EPYC, Intel Xeon)."]}